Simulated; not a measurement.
{"formula": "AcNF", "space_group": "C2/m", "property": "relaxed structure and formation energy", "method": {"name": "r²SCAN", "program": "dft", "known_error": "On oxides and halides in our tests, it missed measured formation enthalpies by 0.07 eV per atom and volumes by 1% on average."}, "notes": ["A learned potential took the relaxation's first steps, and DFT finished it. No distortion of lower symmetry was looked for, except any that an order of spins or orbitals brings, so the crystal may be unstable against one.", "The values with spin–orbit coupling rest on a further run, with no atom moved. All the others leave it out.", "The hull is built from a list of measured and predicted phases of these elements, in the same method. Most of those were relaxed by a learned potential and then loosely by DFT, which in a few left the potential's cell as it was.", "The formation energy is relative to fcc Ac, N₂ molecules and F₂ molecules.", "Our list of phases has no other structure of this formula, so none was compared.", "Actinium has no stable isotope, so this crystal is radioactive."], "values": {"formation_energy_eV_per_atom": -2.628, "energy_above_hull_meV_per_atom": 53, "cohesive_energy_eV_per_atom": 5.69, "band_gap_eV": 1.0, "gap_is_direct": false, "least_direct_gap_eV": 1.06, "density_g_per_cm3": 8.55, "volume_Å3_per_atom": 16.83, "magnetic_order": "none", "formation_energy_with_spin_orbit_eV_per_atom": -2.619, "band_gap_with_spin_orbit_eV": 1.01, "least_direct_gap_with_spin_orbit_eV": 1.07, "dimensions_of_bonding": 3, "is_polar": false, "nearest_neighbours_Å": {"N–N": 1.46, "Ac–N": 2.47, "Ac–F": 2.61}, "neighbours": {"Ac": "5 N (1 at 2.47, 2 at 2.68 and 2 at 2.78 Å), 4 F (2 at 2.61, 1 at 2.67 and 1 at 2.84 Å) and 1 Ac at 3.50 Å", "N": "1 N at 1.46 Å and 5 Ac (1 at 2.47, 2 at 2.68 and 2 at 2.78 Å)", "F": "4 Ac (2 at 2.61, 1 at 2.67 and 1 at 2.84 Å)"}, "lowest_mixture_of_other_formulas": [{"formula": "Ac2NF3", "space_group": "C2/m", "share_of_atoms": 0.667, "formation_energy_eV_per_atom": -3.554, "structure_is_from": "Alexandria"}, {"formula": "AcN2", "space_group": "C2/c", "share_of_atoms": 0.333, "formation_energy_eV_per_atom": -0.937, "structure_is_from": "Alexandria"}], "energy_above_that_mixture_meV_per_atom": 53}, "structure": {"cell": {"a": 7.561, "b": 3.925, "c": 6.845, "beta": 96.1}, "sites": [["Ac", "4i", 0.1476, 0, 0.2151], ["N", "4i", 0.4313, 0, 0.0677], ["F", "4i", 0.1745, 0, 0.607]], "relaxed_in": "r²SCAN", "before_relaxation": {"source": "a calculated one from the Alexandria database", "space_group": "C2/m", "cell": {"a": 7.563, "b": 3.934, "c": 6.918, "beta": 96.28}, "sites": [["Ac", "4i", 0.1492, 0, 0.2142], ["N", "4i", 0.4336, 0, 0.0694], ["F", "4i", 0.1749, 0, 0.6081]]}}, "notes_on_the_results": {"notes": ["Through its 5 N and 4 F, Ac shares faces with 3 Ac, and edges with 11 Ac.", "No moments survive from a start with parallel spins.", "The band gap is indirect, from the zone-boundary point k = (1, 0, 0) to a point near k = (0.71, 0, 0.06). At their nearest, the two edges' k-points lie 0.24 Å⁻¹ apart. The least direct gap lies at the zone-boundary point k = (1, 0, 0). Here k is in the reciprocal axes of the conventional cell.", "At its size, the gap in r²SCAN is typically 20 to 40% too narrow, by our tests, and can be under half the real one."]}, "run_times": {"relaxation_and_ground_state": ["The learned potential PET-MAD, first guess at the structure, which DFT may not use (6 atoms): 18 s on 4 vCPUs (AMD EPYC).", "r²SCAN single point, 3 runs (6 atoms): from 9 s (64 k-points) to 44 s (384 k-points) on 4 vCPUs (Intel Xeon), summing to 88 s.", "r²SCAN relaxation (6 atoms, 180 k-points, 9 steps): 2.5 min on 4 vCPUs (Intel Xeon).", "r²SCAN single point with band energies, 2 runs (6 atoms, 96 k-points): 12 s (bands at 32 k-points) and 47 s (bands at 183 k-points) on 4 vCPUs (Intel Xeon).", "r²SCAN+SOC single point with band energies (6 atoms, 64 k-points, bands at 12 k-points): 50 s on 4 vCPUs (Intel Xeon).", "Together these used 25 vCPU-minutes."]}}